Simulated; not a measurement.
{"formula": "Rb2AsHCl6", "space_group": "Cm", "property": "band gap", "method": {"name": "HSE06, without phonons or spin–orbit coupling, but for the values that name the coupling", "program": "dft"}, "notes": ["HSE06's band edges were sought on its k-mesh, at points where the ground state's bands lie at or near their edges, and where its own levels pointed to a narrower gap. So a place that symmetry doesn't fix is usually taken from those bands, and is only rough.", "Coordinates of k are in the reciprocal axes of the conventional cell."], "values": {"band_gap_eV": 4.15, "gap_type": "indirect", "valence_top_at": "near k = (0, 0.38, 0.5)", "conduction_bottom_at": "zone-boundary point k = (0.5, 0.5, 0)", "least_direct_gap_eV": 4.44, "least_direct_gap_at": "zone-boundary point k = (0.5, 0.5, 0)", "band_gap_with_spin_orbit_eV": 4.13}, "structure": {"cell": {"a": 9.89, "b": 10.893, "c": 6.765, "beta": 134.33}, "sites": [["Rb", "4b", 0, 0.2435, 0], ["As", "2a", 0.4833, 0, 0.4838], ["H", "2a", 0.7886, 0, 0.2461], ["Cl", "2a", 0.2273, 0, 0.016], ["Cl", "2a", 0.3143, 0, 0.5935], ["Cl", "2a", 0.7469, 0, 0.4216], ["Cl", "2a", 0.8233, 0, 0.0488], ["Cl", "4b", 0.4972, 0.2289, 0.4966]], "relaxed_in": "r²SCAN+rVV10", "starting_structure": "a calculated one from the Alexandria database"}, "ground_state": {"method": "r²SCAN+rVV10", "program": "dft", "energy_above_hull_meV_per_atom": 13, "band_gap_eV": 3.47, "magnetic_order": "none"}, "notes_on_the_results": {"notes": ["The gap with spin–orbit coupling is HSE06's, less the 0.02 eV that the coupling takes from the gap in r²SCAN on this structure."], "on_the_method": {"known_error": "In our tests on ten ionic halides to which it gave 4 to 6 eV, HSE06 was 1.1 to 2.6 eV narrower than the measured band gap."}}, "run_times": {"this_property": ["HSE06 single point with band energies (10 atoms, 3×3×3 k-mesh, bands at 6 k-points): 21 s on 16 vCPUs (Intel Xeon).", "r²SCAN single point, 2 runs (10 atoms): 7 s (36 k-points) and 16 s (150 k-points) on 4 vCPUs (AMD EPYC).", "r²SCAN single point with band energies (10 atoms, 36 k-points, bands at 85 k-points): 12 s on 16 vCPUs (Intel Xeon).", "r²SCAN single point with band energies (10 atoms, 36 k-points, bands at 21 k-points): 10 s on 4 vCPUs (AMD EPYC).", "r²SCAN+SOC single point with band energies (10 atoms, 36 k-points, with a search for the band edges over many further k-points): 13 s on 16 vCPUs (AMD EPYC).", "Together these used 14 vCPU-minutes.", "Of these, the runs added for a study of the band edges with spin–orbit coupling (methods run: r²SCAN, r²SCAN+SOC) used 8.9 vCPU-minutes.", "A calculation may also rest on runs that weren't added for it."]}}